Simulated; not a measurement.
{"formula": "Ca2AtBr3", "space_group": "R-3m", "property": "spin–orbit splittings at the band edges", "method": {"name": "r²SCAN with spin–orbit coupling", "program": "dft", "known_error": "In our tests on 11 semiconductors with no atom heavier than tellurium, r²SCAN's split-off energies were typically 5% under the measured ones (in Carrier and Wei, arXiv:cond-mat/0403409), while its gaps are usually too narrow, and its spin splittings have had only one test against measurement (Sakano et al., arXiv:1205.3005)."}, "notes": ["The bands, and so the gap, were made self-consistent with spin–orbit coupling, with no atom moved.", "The crystal has an inversion, which with time reversal keeps every level twofold, so no band's spins are split.", "The remaining notes are on the crystal's structure and ground state.", "Nearly all the compounds of At from which the hull is built are copies of like elements' compounds, so a missing competing phase is likelier than usual.", "Spin–orbit coupling, left out unless a result names it, is strong in At. In our r²SCAN tests it raised four astatides' formation energies by 0.2 eV per At atom, lowered KAtF₄'s by as much, and narrowed the astatides' gaps by up to 0.9 eV.", "The gap of a halide in r²SCAN+rVV10 is typically 25 to 35% too narrow, by our tests.", "With spin–orbit coupling a gap in r²SCAN+rVV10 is usually too narrow, so it needn't be nearer the real one than the gap without."], "structure": {"cell": {"a": 8.592, "c": 20.07}, "sites": [["Ca", "3a", 0, 0, 0], ["Ca", "9e", 0.5, 0, 0], ["At", "6c", 0, 0, 0.2331], ["Br", "18h", 0.1649, 0.8351, 0.5913]], "relaxed_in": "r²SCAN+rVV10", "starting_structure": "a guess, made by putting other elements into another crystal's structure, with its cell estimated from like compounds, by learned potentials and a fit to DFT's volumes"}, "values": {"r²SCAN_gap_without_the_coupling_eV": 4.11, "r²SCAN_gap_with_the_coupling_eV": 3.45, "valence_top_at": "Γ", "conduction_bottom_at": "Γ", "valence_spin_splitting_meV": 0, "valence_spin_splitting_coefficient_α_eV_Å": 0, "conduction_spin_splitting_meV": 0, "conduction_spin_splitting_coefficient_α_eV_Å": 0}, "ground_state": {"method": "r²SCAN+rVV10", "program": "dft", "energy_above_hull_meV_per_atom": 10, "magnetic_order": "none"}, "notes_on_the_results": {"notes": ["Without the coupling, the valence edge at Γ has three levels within 97 meV. With it, the second pair of levels there lies 30 meV lower than the first, and the third 500 meV lower. The closest fit to one threefold level has a split-off energy of 479 meV. That doesn't count as a value, since without the coupling another level lies 362 meV lower, and the coupling here may be strong enough to mingle the two.", "Without the coupling, the conduction edge at Γ has three levels within 289 meV. With it, the second pair of levels there lies 288 meV higher than the first, and the third 292 meV higher. The closest fit to one threefold level has a split-off energy of 6.6 meV. That doesn't count as a value, since unrelated levels can fit so small an energy by chance."]}, "run_times": {"this_property": ["r²SCAN single point, 2 runs (12 atoms): 23 s (3×3×3 k-mesh) and 31 s (98 k-points) on 4 vCPUs (Intel Xeon).", "r²SCAN single point with band energies, 2 runs (12 atoms, 3×3×3 k-mesh): 22 s (bands at 3 k-points) and 38 s (bands at 35 k-points) on 4 vCPUs (Intel Xeon).", "r²SCAN+SOC single point with band energies (12 atoms, 3×3×3 k-mesh, with a search for the band edges over many further k-points): 2.0 min on 16 vCPUs (Intel Xeon).", "Together these used 40 vCPU-minutes."]}}